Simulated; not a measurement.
{"formula": "V6SiC4", "space_group": "Cmcm", "property": "orbital make-up of the electronic states", "method": {"name": "r²SCAN, with Löwdin's projections of the states", "program": "our DFT code", "known_error": "In our tests on 61 crystals, our DFT code and VASP agreed within 0.05 eV on a centre and 1 point on a share nine times in ten, but another choice of orbitals often changes a share by 10 to 60% of itself, and typically moves a centre by 0.1 eV, or by 0.3 for an early metal's d and 0.7 for a metal's p."}, "notes": ["Our DFT code projects the states on free atoms' orbitals, made orthogonal by Löwdin's method, and our own script averages over energy, so counts and shares are approximate.", "A shell's centre is the mean energy of the middle 80% of its filled states, over all its element's atoms, and its marks are the means around their 10% and 90% points. Its count includes its share of the bonds, so a formally empty shell has one too.", "Energies are from the Fermi level, and states are counted down to −17 eV. A shell may have gaps between its marks, so its centre is a mean and needn't be a level. Weight in a distant band can pull a mark far out, and the centre too.", "Densities of states are of both spins, and are converged to about 5%, except beside narrow peaks and in dips. Those at the Fermi level are averaged over about 0.1 eV, so beside a steep edge they take in its tail.", "The rest of the states lies in shells that aren't named, such as most elements' outer s, or in no orbital, as between the atoms. Most metals' empty p shells aren't projected on, so their neighbours' counts and shares take in part of that weight."], "values": {"filled_shells": {"V 3d": {"electrons_per_atom": 3.9, "centre_eV": -3.12, "lower_mark_eV": -7.3, "upper_mark_eV": -0.5}, "Si 3p": {"electrons_per_atom": 3.0, "centre_eV": -3.95, "lower_mark_eV": -6.7, "upper_mark_eV": -2.3}, "C 2p": {"electrons_per_atom": 3.3, "centre_eV": -4.65, "lower_mark_eV": -6.4, "upper_mark_eV": -2.9}}, "states_at_the_fermi_level_per_eV_per_atom": 0.51, "mean_states_per_eV_per_atom_in_ranges_from_the_fermi_level": {"−1.5 to 0 eV": 0.42, "−0.3 to 0 eV": 0.49, "0 to 0.3 eV": 0.53, "0 to 1.5 eV": 0.93}, "shares_at_the_fermi_level_percent": {"V 3d": 89, "C 2p": 6, "Si 3p": 2, "the rest": 3}, "states_at_the_fermi_level_per_eV_per_atom_of_its_element": {"V 3d": 0.84, "Si 3p": 0.1, "C 2p": 0.085}}, "structure": {"cell": {"a": 2.99, "b": 9.808, "c": 15.241}, "sites": [["V", "4a", 0, 0, 0], ["V", "4c", 0, 0.1413, 0.25], ["V", "8f", 0, 0.2786, 0.5804], ["V", "8f", 0, 0.4607, 0.1513], ["Si", "4c", 0, 0.8339, 0.25], ["C", "8f", 0, 0.0894, 0.1231], ["C", "8f", 0, 0.3613, 0.0402]], "relaxed_in": "r²SCAN", "starting_structure": "a calculated one from the Alexandria database"}, "ground_state": {"method": "r²SCAN", "program": "our DFT code", "energy_above_hull_meV_per_atom": 43, "magnetic_order": "none"}, "notes_on_the_results": {"notes": ["Within 1.5 eV of the Fermi level the density of states, per eV and atom and averaged over about 0.1 eV, is highest (1.35) at +1.40 eV. Within 1.5 eV of the Fermi level it is lowest (0.32) at −1.10 eV."]}, "run_times": {"this_property": ["Our DFT code, r²SCAN single point with density of states (22 atoms, 432 k-points, 2,645-point k-mesh for the density of states): 79 s on 16 vCPUs (AMD EPYC)."]}}